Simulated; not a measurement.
{"formula": "Co21B6Sb2", "space_group": "Fm-3m", "property": "orbital make-up of the electronic states", "method": {"name": "r²SCAN, with Löwdin's projections of the states", "program": "our DFT code", "known_error": "In our tests on 61 crystals, our DFT code and VASP agreed within 0.05 eV on a centre and 1 point on a share nine times in ten, but another choice of orbitals often changes a share by 10 to 60% of itself, and typically moves a centre by 0.1 eV, or by 0.3 for an early metal's d and 0.7 for a metal's p."}, "notes": ["Our DFT code projects the states on free atoms' orbitals, made orthogonal by Löwdin's method, and our own script averages over energy, so counts and shares are approximate.", "A shell's centre is the mean energy of the middle 80% of its filled states, over all its element's atoms, and its marks are the means around their 10% and 90% points. Its count includes its share of the bonds, so a formally empty shell has one too.", "Energies are from the Fermi level, and states are counted down to −12 eV, or −17 for B 2p, Sb 5s and Sb 5p. A shell may have gaps between its marks, so its centre is a mean and needn't be a level. Weight in a distant band can pull a mark far out, and the centre too.", "Densities of states are of both spins, and are converged to about 5%, except beside narrow peaks and in dips. Those at the Fermi level are averaged over about 0.1 eV, so beside a steep edge they take in its tail.", "The rest of the states lies in shells that aren't named, such as most elements' outer s, or in no orbital, as between the atoms. Most metals' empty p shells aren't projected on, so their neighbours' counts and shares take in part of that weight.", "These states are calculated without spin–orbit coupling, which would split Sb 5p.", "The remaining notes are on the crystal's structure and ground state.", "r²SCAN puts the magnetic metals Cr, Fe and Co too low in energy beside many of their compounds, so one that has been made can seem unstable, most of all where that element is among its competing phases.", "r²SCAN can give a metal moments that are too large, or that the real one lacks, and can choose the wrong order."], "values": {"filled_shells": {"Co 3d": {"electrons_per_atom": 7.8, "centre_eV": -2.46, "lower_mark_eV": -4.9, "upper_mark_eV": -0.6}, "B 2p": {"electrons_per_atom": 2.9, "centre_eV": -4.56, "lower_mark_eV": -6.8, "upper_mark_eV": -1.9}, "Sb 5s": {"electrons_per_atom": 1.5, "centre_eV": -11.04, "lower_mark_eV": -12.3, "upper_mark_eV": -5.6}, "Sb 5p": {"electrons_per_atom": 3.5, "centre_eV": -5.29, "lower_mark_eV": -7.3, "upper_mark_eV": -2.1}}, "states_at_the_fermi_level_per_eV_per_atom": 0.88, "mean_states_per_eV_per_atom_in_ranges_from_the_fermi_level": {"−1.5 to 0 eV": 1.14, "−0.3 to 0 eV": 0.96, "0 to 0.3 eV": 0.8, "0 to 1.5 eV": 0.68}, "shares_at_the_fermi_level_percent": {"Co 3d": 84, "B 2p": 7, "Sb 5p": 1, "Sb 5s": 1, "the rest": 7}, "states_at_the_fermi_level_per_eV_per_atom_of_its_element": {"Co 3d": 1.02, "B 2p": 0.28, "Sb 5s": 0.12, "Sb 5p": 0.16}}, "structure": {"cell": {"a": 10.501}, "sites": [["Co", "4a", 0, 0, 0], ["Co", "32f", 0.3837, 0.3837, 0.3837], ["Co", "48h", 0, 0.1695, 0.1695], ["B", "24e", 0.2771, 0, 0], ["Sb", "8c", 0.25, 0.25, 0.25]], "relaxed_in": "r²SCAN", "starting_structure": "a measured one from the Crystallography Open Database"}, "ground_state": {"method": "r²SCAN", "program": "our DFT code", "energy_above_hull_meV_per_atom": 49, "magnetic_order": "ferromagnetic"}, "notes_on_the_results": {"notes": ["Within 1.5 eV of the Fermi level the density of states, per eV and atom and averaged over about 0.1 eV, is highest (1.64) at the lower end of that range. Within 1.5 eV of the Fermi level it is lowest (0.50) at the upper end of that range."]}, "run_times": {"this_property": ["Our DFT code, r²SCAN single point with density of states (29 atoms, 6×6×6 k-mesh, 11×11×11 k-mesh for the density of states, spin-polarised): 1.8 min on 16 vCPUs (AMD EPYC)."]}}